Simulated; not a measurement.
{"material": "amorphous Ta₀.₇Er₀.₃O₂.₂ on 4H-SiC", "family": "amorphous insulators on GaN and silicon carbide", "design": {"channel": "4H-SiC", "host": "Ta", "guest": "Er", "share": 0.3, "nitrogen": 0}, "what": "one periodic stack of amorphous Ta₀.₇Er₀.₃O₂.₂ and 4H-SiC(0001), with two interfaces", "formula": "Er9Ta21C120H24O78Si120", "method": "Quenched from the melt with the learned potential PET-MAD, and partly relaxed in r²SCAN (our DFT code) with the channel's inner planes held. The barriers use this stack's line-up, HSE06 edges for the channel, and dielectric-dependent PBE0 edges for the vibrating glass. The channel is two mirrored halves, whose backs are capped with hydrogen and face each other across a gap.", "check_against_measurements": {"summary": "Barriers for holes were compared with 18 photoemission values from three groups, mostly of simple oxides on GaN. A change of insulator within one group's values was 0.63 eV off, against 1.03 eV for predicting no change, but among the metal oxides alone it was hardly better than predicting no change. Barriers for electrons failed the same check (1.6 eV off, no better than no change), and oxynitrides, the interface's own dipole and the other properties are unchecked.", "properties": {"barrier for holes": {"bar": "missed, with an error in a change of 0.63 eV, where 0.5 was allowed and predicting no change gives 1.03", "least_change_taken_as_resolved": "0.65 eV"}}, "failed": {"barrier for electrons": "an error in a change of 1.63 eV, against a bar of 0.50 and 1.60 for predicting no change"}}, "known_limit": "Against 12 measured cases on GaN and SiC, ten of this method's conduction edges were within about 0.8 eV, as often high as low. MgO's was about 3 eV too low, and that of an oxide of Al and Ti 1.5 eV too high. So a change in the barrier for electrons between insulators was no better than predicting none. Where our DFT code holds a lanthanide's 4f shell in the core, it uses pslibrary's PAW files with an added f projector. That projector was set by agreement with VASP, so a repeat in VASP isn't wholly independent.", "caveats": ["The learned potential treated Er as Y. DFT has Er with its 4f shell in the core, so the edges leave out any 4f levels.", "By our own rule, a cell is partly crystallised if its cations' strongest Bragg peak is over half a perfect crystal's. Glassy ones have 0.15 to 0.4 of it, and some lie between.", "The hybrid's gaps of these glasses can miss those of real films by about 2 eV either way. Silica's is 9.9 eV against a measured 8.9 (Afanas'ev and Stesmans, 2000), and MgO's barriers on GaN are 2.3 eV for holes and 0.1 for electrons, against a measured 1.2 and 2.8 (Supardan and colleagues, 2019)."], "quench_ps": 13.8, "partly_crystallised": false, "strongest_bragg_peak_of_the_cations": 0.28, "barriers_ev": {"electrons": -0.266, "holes": 2.722}, "r2scan_gap_at_one_k_point_ev": 1.683, "largest_force_left_ev_angstrom": 0.129, "structure_from_learned_potential": {"lattice_angstrom": [[9.228, 5.328, 0.0], [-9.228, 5.328, 0.0], [0.0, 0.0, 45.923]], "sites_fractional": [["Si", 0.0009, 0.5056, 0.5963], ["Si", 0.169, 0.8382, 0.596], ["Si", 0.0039, 0.0078, 0.5969], ["Si", 0.1687, 0.3407, 0.5955], ["Si", 0.337, 0.6749, 0.5972], ["Si", 0.3344, 0.1729, 0.5972], ["Si", 0.4994, 0.5038, 0.597], ["Si", 0.67, 0.8402, 0.5977], ["Si", 0.5007, 0.0037, 0.5972], ["Si", 0.6704, 0.3394, 0.5969], ["Si", 0.8365, 0.6736, 0.596], ["Si", 0.8357, 0.1725, 0.5978], ["C", 0.1687, 0.6708, 0.5829], ["C", 0.335, 0.0062, 0.5837], ["C", 0.1704, 0.1739, 0.5827], ["C", 0.3354, 0.5072, 0.583], ["C", 0.5026, 0.839, 0.5831], ["C", 0.5022, 0.3374, 0.5837], ["C", 0.6673, 0.6701, 0.5839], ["C", 0.836, 0.0069, 0.5833], ["C", 0.6679, 0.1705, 0.5839], ["C", 0.8345, 0.5053, 0.5826], ["C", 0.003, 0.8391, 0.5826], ["C", 0.0009, 0.3381, 0.5833], ["Si", 0.167, 0.6671, 0.5419], ["Si", 0.3336, 0.0012, 0.5421], ["Si", 0.1672, 0.1677, 0.5419], ["Si", 0.3338, 0.5016, 0.5419], ["Si", 0.5006, 0.8343, 0.5422], ["Si", 0.5004, 0.3339, 0.5422], ["Si", 0.6666, 0.6672, 0.5423], ["Si", 0.8335, 0.0014, 0.5424], ["Si", 0.6668, 0.1668, 0.5424], ["Si", 0.8333, 0.5009, 0.5418], ["Si", 0.0004, 0.8342, 0.5418], ["Si", 0.9999, 0.3337, 0.542], ["C", 0.1667, 0.5, 0.5283], ["C", 0.3333, 0.8333, 0.5283], ["C", 0.1667, 1.0, 0.5283], ["C", 0.3333, 0.3333, 0.5283], ["C", 0.5, 0.6667, 0.5283], ["C", 0.5, 0.1667, 0.5283], ["C", 0.6667, 0.5, 0.5283], ["C", 0.8333, 0.8333, 0.5283], ["C", 0.6667, 1.0, 0.5283], ["C", 0.8333, 0.3333, 0.5283], ["C", 0.0, 0.6667, 0.5283], ["C", 0.0, 0.1667, 0.5283], ["Si", 0.1667, 0.5, 0.4871], ["Si", 0.3333, 0.8333, 0.4871], ["Si", 0.1667, 1.0, 0.4871], ["Si", 0.3333, 0.3333, 0.4871], ["Si", 0.5, 0.6667, 0.4871], ["Si", 0.5, 0.1667, 0.4871], ["Si", 0.6667, 0.5, 0.4871], ["Si", 0.8333, 0.8333, 0.4871], ["Si", 0.6667, 1.0, 0.4871], ["Si", 0.8333, 0.3333, 0.4871], ["Si", 0.0, 0.6667, 0.4871], ["Si", 0.0, 0.1667, 0.4871], ["C", 0.1667, 0.6667, 0.4734], ["C", 0.3333, 0.0, 0.4734], ["C", 0.1667, 0.1667, 0.4734], ["C", 0.3333, 0.5, 0.4734], ["C", 0.5, 0.8333, 0.4734], ["C", 0.5, 0.3333, 0.4734], ["C", 0.6667, 0.6667, 0.4734], ["C", 0.8333, 0.0, 0.4734], ["C", 0.6667, 0.1667, 0.4734], ["C", 0.8333, 0.5, 0.4734], ["C", 0.0, 0.8333, 0.4734], ["C", 0.0, 0.3333, 0.4734], ["Si", 0.1667, 0.6667, 0.4322], ["Si", 0.3333, 0.0, 0.4322], ["Si", 0.1667, 0.1667, 0.4322], ["Si", 0.3333, 0.5, 0.4322], ["Si", 0.5, 0.8333, 0.4322], ["Si", 0.5, 0.3333, 0.4322], ["Si", 0.6667, 0.6667, 0.4322], ["Si", 0.8333, 0.0, 0.4322], ["Si", 0.6667, 0.1667, 0.4322], ["Si", 0.8333, 0.5, 0.4322], ["Si", 0.0, 0.8333, 0.4322], ["Si", 0.0, 0.3333, 0.4322], ["C", 1.0, 0.5, 0.4187], ["C", 0.1667, 0.8333, 0.4187], ["C", 0.0, 0.0, 0.4187], ["C", 0.1667, 0.3333, 0.4187], ["C", 0.3333, 0.6667, 0.4187], ["C", 0.3333, 0.1667, 0.4187], ["C", 0.5, 0.5, 0.4187], ["C", 0.6667, 0.8333, 0.4187], ["C", 0.5, 1.0, 0.4187], ["C", 0.6667, 0.3333, 0.4187], ["C", 0.8333, 0.6667, 0.4187], ["C", 0.8333, 0.1667, 0.4187], ["Si", 1.0, 0.5, 0.3774], ["Si", 0.1667, 0.8333, 0.3774], ["Si", 0.0, 0.0, 0.3774], ["Si", 0.1667, 0.3333, 0.3774], ["Si", 0.3333, 0.6667, 0.3774], ["Si", 0.3333, 0.1667, 0.3774], ["Si", 0.5, 0.5, 0.3774], ["Si", 0.6667, 0.8333, 0.3774], ["Si", 0.5, 1.0, 0.3774], ["Si", 0.6667, 0.3333, 0.3774], ["Si", 0.8333, 0.6667, 0.3774], ["Si", 0.8333, 0.1667, 0.3774], ["C", 0.1667, 0.6667, 0.3637], ["C", 0.3333, 0.0, 0.3637], ["C", 0.1667, 0.1667, 0.3637], ["C", 0.3333, 0.5, 0.3637], ["C", 0.5, 0.8333, 0.3637], ["C", 0.5, 0.3333, 0.3637], ["C", 0.6667, 0.6667, 0.3637], ["C", 0.8333, 0.0, 0.3637], ["C", 0.6667, 0.1667, 0.3637], ["C", 0.8333, 0.5, 0.3637], ["C", 0.0, 0.8333, 0.3637], ["C", 0.0, 0.3333, 0.3637], ["H", 0.1667, 0.6667, 0.3404], ["H", 0.3333, 0.0, 0.3404], ["H", 0.1667, 0.1667, 0.3404], ["H", 0.3333, 0.5, 0.3404], ["H", 0.5, 0.8333, 0.3404], ["H", 0.5, 0.3333, 0.3404], ["H", 0.6667, 0.6667, 0.3404], ["H", 0.8333, 0.0, 0.3404], ["H", 0.6667, 0.1667, 0.3404], ["H", 0.8333, 0.5, 0.3404], ["H", 0.0, 0.8333, 0.3404], ["H", 0.0, 0.3333, 0.3404], ["Si", 0.999, 0.504, 0.9997], ["Si", 0.1681, 0.8375, 0.0011], ["Si", 0.0019, 0.0012, 0.0009], ["Si", 0.167, 0.336, 0.9993], ["Si", 0.3364, 0.6722, 0.9992], ["Si", 0.336, 0.1685, 0.9987], ["Si", 0.504, 0.5039, 0.9986], ["Si", 0.6638, 0.8333, 0.9999], ["Si", 0.5033, 0.0034, 0.9996], ["Si", 0.6709, 0.338, 0.9985], ["Si", 0.8376, 0.6733, 0.0009], ["Si", 0.8359, 0.1688, 0.0007], ["C", 0.1687, 0.6699, 0.0132], ["C", 0.3361, 0.004, 0.0136], ["C", 0.1694, 0.1701, 0.0131], ["C", 0.335, 0.5026, 0.0123], ["C", 0.5002, 0.836, 0.0141], ["C", 0.5016, 0.3354, 0.0124], ["C", 0.6668, 0.6687, 0.0138], ["C", 0.8336, 0.9999, 0.0133], ["C", 0.6701, 0.171, 0.0133], ["C", 0.8336, 0.503, 0.0139], ["C", 0.0033, 0.8381, 0.015], ["C", 0.0021, 0.3366, 0.0136], ["Si", 0.1672, 0.6672, 0.0545], ["Si", 0.3339, 0.001, 0.0546], ["Si", 0.1676, 0.1675, 0.0545], ["Si", 0.3337, 0.5004, 0.0542], ["Si", 0.4998, 0.8336, 0.0548], ["Si", 0.5003, 0.3337, 0.0541], ["Si", 0.6661, 0.6666, 0.0547], ["Si", 0.8331, 0.9995, 0.0547], ["Si", 0.6674, 0.1678, 0.0545], ["Si", 0.833, 0.5, 0.0546], ["Si", 0.0005, 0.8342, 0.0554], ["Si", 0.0004, 0.334, 0.0547], ["C", 0.1667, 0.5, 0.0684], ["C", 0.3333, 0.8333, 0.0684], ["C", 0.1667, 1.0, 0.0684], ["C", 0.3333, 0.3333, 0.0684], ["C", 0.5, 0.6667, 0.0684], ["C", 0.5, 0.1667, 0.0684], ["C", 0.6667, 0.5, 0.0684], ["C", 0.8333, 0.8333, 0.0684], ["C", 0.6667, 1.0, 0.0684], ["C", 0.8333, 0.3333, 0.0684], ["C", 0.0, 0.6667, 0.0684], ["C", 0.0, 0.1667, 0.0684], ["Si", 0.1667, 0.5, 0.1097], ["Si", 0.3333, 0.8333, 0.1097], ["Si", 0.1667, 1.0, 0.1097], ["Si", 0.3333, 0.3333, 0.1097], ["Si", 0.5, 0.6667, 0.1097], ["Si", 0.5, 0.1667, 0.1097], ["Si", 0.6667, 0.5, 0.1097], ["Si", 0.8333, 0.8333, 0.1097], ["Si", 0.6667, 1.0, 0.1097], ["Si", 0.8333, 0.3333, 0.1097], ["Si", 0.0, 0.6667, 0.1097], ["Si", 0.0, 0.1667, 0.1097], ["C", 0.1667, 0.6667, 0.1234], ["C", 0.3333, 0.0, 0.1234], ["C", 0.1667, 0.1667, 0.1234], ["C", 0.3333, 0.5, 0.1234], ["C", 0.5, 0.8333, 0.1234], ["C", 0.5, 0.3333, 0.1234], ["C", 0.6667, 0.6667, 0.1234], ["C", 0.8333, 0.0, 0.1234], ["C", 0.6667, 0.1667, 0.1234], ["C", 0.8333, 0.5, 0.1234], ["C", 0.0, 0.8333, 0.1234], ["C", 0.0, 0.3333, 0.1234], ["Si", 0.1667, 0.6667, 0.1645], ["Si", 0.3333, 0.0, 0.1645], ["Si", 0.1667, 0.1667, 0.1645], ["Si", 0.3333, 0.5, 0.1645], ["Si", 0.5, 0.8333, 0.1645], ["Si", 0.5, 0.3333, 0.1645], ["Si", 0.6667, 0.6667, 0.1645], ["Si", 0.8333, 0.0, 0.1645], ["Si", 0.6667, 0.1667, 0.1645], ["Si", 0.8333, 0.5, 0.1645], ["Si", 0.0, 0.8333, 0.1645], ["Si", 0.0, 0.3333, 0.1645], ["C", 1.0, 0.5, 0.1781], ["C", 0.1667, 0.8333, 0.1781], ["C", 0.0, 0.0, 0.1781], ["C", 0.1667, 0.3333, 0.1781], ["C", 0.3333, 0.6667, 0.1781], ["C", 0.3333, 0.1667, 0.1781], ["C", 0.5, 0.5, 0.1781], ["C", 0.6667, 0.8333, 0.1781], ["C", 0.5, 1.0, 0.1781], ["C", 0.6667, 0.3333, 0.1781], ["C", 0.8333, 0.6667, 0.1781], ["C", 0.8333, 0.1667, 0.1781], ["Si", 1.0, 0.5, 0.2193], ["Si", 0.1667, 0.8333, 0.2193], ["Si", 0.0, 0.0, 0.2193], ["Si", 0.1667, 0.3333, 0.2193], ["Si", 0.3333, 0.6667, 0.2193], ["Si", 0.3333, 0.1667, 0.2193], ["Si", 0.5, 0.5, 0.2193], ["Si", 0.6667, 0.8333, 0.2193], ["Si", 0.5, 1.0, 0.2193], ["Si", 0.6667, 0.3333, 0.2193], ["Si", 0.8333, 0.6667, 0.2193], ["Si", 0.8333, 0.1667, 0.2193], ["C", 0.1667, 0.6667, 0.233], ["C", 0.3333, 0.0, 0.233], ["C", 0.1667, 0.1667, 0.233], ["C", 0.3333, 0.5, 0.233], ["C", 0.5, 0.8333, 0.233], ["C", 0.5, 0.3333, 0.233], ["C", 0.6667, 0.6667, 0.233], ["C", 0.8333, 0.0, 0.233], ["C", 0.6667, 0.1667, 0.233], ["C", 0.8333, 0.5, 0.233], ["C", 0.0, 0.8333, 0.233], ["C", 0.0, 0.3333, 0.233], ["H", 0.1667, 0.6667, 0.2563], ["H", 0.3333, 0.0, 0.2563], ["H", 0.1667, 0.1667, 0.2563], ["H", 0.3333, 0.5, 0.2563], ["H", 0.5, 0.8333, 0.2563], ["H", 0.5, 0.3333, 0.2563], ["H", 0.6667, 0.6667, 0.2563], ["H", 0.8333, 0.0, 0.2563], ["H", 0.6667, 0.1667, 0.2563], ["H", 0.8333, 0.5, 0.2563], ["H", 0.0, 0.8333, 0.2563], ["H", 0.0, 0.3333, 0.2563], ["O", 0.6974, 0.0532, 0.7992], ["O", 0.3421, 0.6743, 0.9633], ["O", 0.6959, 0.74, 0.6967], ["Ta", 0.5594, 0.5782, 0.7154], ["O", 0.4988, 0.6859, 0.7382], ["O", 0.8558, 0.6882, 0.6319], ["O", 0.7815, 0.3622, 0.7794], ["O", 0.3313, 0.1634, 0.962], ["O", 0.175, 0.6907, 0.6776], ["O", 0.3556, 0.5468, 0.9169], ["O", 0.9574, 0.1683, 0.8591], ["Ta", 0.0078, 0.7032, 0.6577], ["O", 0.996, 0.8271, 0.6824], ["O", 0.163, 0.2321, 0.6855], ["Ta", 0.9725, 0.7687, 0.8708], ["O", 0.2755, 0.1647, 0.7995], ["Er", 0.3014, 0.5931, 0.7657], ["Ta", 0.3887, 0.1494, 0.8349], ["O", 0.3333, 0.1901, 0.6338], ["O", 0.5214, 0.0016, 0.7404], ["O", 0.1631, 0.9451, 0.7506], ["O", 0.6597, 0.9589, 0.8526], ["Ta", 0.7862, 0.0824, 0.8803], ["O", 0.4955, 0.8712, 0.9082], ["Ta", 0.3155, 0.3324, 0.6549], ["Ta", 0.8226, 0.3342, 0.659], ["O", 0.4259, 0.0263, 0.8088], ["O", 0.4421, 0.0717, 0.8657], ["O", 0.9281, 0.9074, 0.8556], ["Ta", 0.986, 0.1636, 0.9374], ["O", 0.9981, 0.5071, 0.9648], ["O", 0.5459, 0.3292, 0.8352], ["Ta", 0.2895, 0.2204, 0.7607], ["O", 0.7202, 0.2071, 0.8918], ["O", 0.1493, 0.1474, 0.9193], ["Ta", 0.9715, 0.8619, 0.7668], ["O", 0.4274, 0.4446, 0.6884], ["O", 0.8592, 0.3511, 0.8276], ["Ta", 0.9211, 0.5287, 0.8028], ["O", 0.9046, 0.6728, 0.7788], ["Er", 0.7245, 0.5539, 0.9333], ["O", 0.9003, 0.6181, 0.838], ["Ta", 0.3306, 0.8616, 0.8855], ["O", 0.3177, 0.9996, 0.9152], ["O", 0.8461, 0.5858, 0.8917], ["O", 0.6438, 0.6918, 0.9138], ["Ta", 0.0444, 0.0906, 0.8335], ["O", 0.3447, 0.6947, 0.6328], ["O", 0.1069, 0.1639, 0.7441], ["O", 0.4731, 0.4823, 0.6323], ["O", 0.0162, 0.85, 0.9102], ["O", 0.8383, 0.1956, 0.6338], ["Er", 0.5531, 0.1595, 0.9309], ["O", 0.8485, 0.6908, 0.9665], ["O", 0.853, 0.1659, 0.965], ["Ta", 0.8552, 0.2248, 0.7902], ["O", 0.6784, 0.8454, 0.6323], ["O", 0.416, 0.1752, 0.7401], ["O", 0.828, 0.8764, 0.7494], ["O", 0.8967, 0.5278, 0.6802], ["Ta", 0.1535, 0.9762, 0.937], ["Er", 0.8477, 0.9026, 0.6632], ["Ta", 0.0314, 0.231, 0.7124], ["O", 0.5089, 0.0106, 0.9648], ["O", 0.9884, 0.508, 0.6318], ["O", 0.865, 0.2049, 0.7493], ["O", 0.5519, 0.3496, 0.9083], ["O", 0.8672, 0.0632, 0.6988], ["O", 0.017, 0.2115, 0.8046], ["O", 0.6453, 0.4875, 0.7331], ["Er", 0.1473, 0.5292, 0.9326], ["O", 0.1845, 0.6963, 0.9012], ["Er", 0.362, 0.3508, 0.9288], ["O", 0.9265, 0.512, 0.7343], ["Er", 0.6645, 0.918, 0.7253], ["O", 0.0118, 0.0142, 0.6315], ["O", 0.7004, 0.2395, 0.6895], ["Ta", 0.3327, 0.9469, 0.7303], ["O", 0.1524, 0.445, 0.73], ["O", 0.4558, 0.7703, 0.7947], ["O", 0.5102, 0.5079, 0.9625], ["O", 0.9972, 0.9525, 0.8021], ["Er", 0.7267, 0.3907, 0.8658], ["Ta", 0.0729, 0.551, 0.7104], ["O", 0.2358, 0.734, 0.7344], ["O", 0.4856, 0.9929, 0.633], ["Ta", 0.377, 0.8435, 0.6609], ["O", 0.0151, 0.0118, 0.9645], ["O", 0.1585, 0.3291, 0.9626], ["O", 0.0962, 0.5529, 0.7927], ["O", 0.687, 0.3437, 0.6327], ["O", 0.3784, 0.799, 0.8504], ["O", 0.2212, 0.1566, 0.8523], ["O", 0.6434, 0.8251, 0.9645], ["O", 0.9952, 0.3633, 0.6872], ["O", 0.0078, 0.3091, 0.9132], ["O", 0.333, 0.9642, 0.6909], ["Ta", 0.5151, 0.7286, 0.9321], ["Ta", 0.511, 0.9144, 0.8208], ["O", 0.1641, 0.857, 0.8604], ["O", 0.83, 0.0115, 0.9135], ["O", 0.1626, 0.8534, 0.9656], ["O", 0.1735, 0.8314, 0.6319], ["O", 0.67, 0.3417, 0.9627], ["Er", 0.6919, 0.3139, 0.7337], ["O", 0.1808, 0.3508, 0.6317], ["O", 0.3631, 0.4152, 0.7621], ["O", 0.5107, 0.8506, 0.6855]]}, "structure_after_r2scan": {"lattice_angstrom": [[9.228, 5.328, 0.0], [-9.228, 5.328, 0.0], [0.0, 0.0, 45.923]], "sites_fractional": [["Si", 0.9985, 0.4999, 0.5961], ["Si", 0.167, 0.8328, 0.5961], ["Si", 1.0, 0.0016, 0.5977], ["Si", 0.1669, 0.3353, 0.5956], ["Si", 0.3349, 0.6687, 0.5966], ["Si", 0.3326, 0.1675, 0.5967], ["Si", 0.4979, 0.499, 0.5966], ["Si", 0.6676, 0.8344, 0.5978], ["Si", 0.4985, 0.9979, 0.5972], ["Si", 0.6679, 0.3342, 0.5966], ["Si", 0.8347, 0.6684, 0.5961], ["Si", 0.8331, 0.1668, 0.5973], ["C", 0.1667, 0.6661, 0.583], ["C", 0.3332, 0.0011, 0.5838], ["C", 0.1672, 0.168, 0.5832], ["C", 0.3336, 0.5021, 0.5829], ["C", 0.5009, 0.8342, 0.5831], ["C", 0.5006, 0.333, 0.5835], ["C", 0.6659, 0.6657, 0.5839], ["C", 0.8335, 0.0017, 0.5834], ["C", 0.6653, 0.1656, 0.5839], ["C", 0.8325, 0.5008, 0.5827], ["C", 0.0014, 0.8349, 0.583], ["C", 0.9996, 0.3335, 0.5833], ["Si", 0.1665, 0.6663, 0.5419], ["Si", 0.3332, 0.0003, 0.5421], ["Si", 0.1665, 0.1666, 0.542], ["Si", 0.3335, 0.5007, 0.5418], ["Si", 0.5004, 0.8337, 0.5422], ["Si", 0.5002, 0.3332, 0.5421], ["Si", 0.6664, 0.6663, 0.5423], ["Si", 0.8332, 0.0005, 0.5424], ["Si", 0.6662, 0.1658, 0.5423], ["Si", 0.833, 0.5002, 0.5418], ["Si", 0.0002, 0.8337, 0.542], ["Si", 0.9999, 0.333, 0.5419], ["C", 0.1667, 0.5, 0.5283], ["C", 0.3333, 0.8333, 0.5283], ["C", 0.1667, 1.0, 0.5283], ["C", 0.3333, 0.3333, 0.5283], ["C", 0.5, 0.6667, 0.5283], ["C", 0.5, 0.1667, 0.5283], ["C", 0.6667, 0.5, 0.5283], ["C", 0.8333, 0.8333, 0.5283], ["C", 0.6667, 1.0, 0.5283], ["C", 0.8333, 0.3333, 0.5283], ["C", 0.0, 0.6667, 0.5283], ["C", 0.0, 0.1667, 0.5283], ["Si", 0.1667, 0.5, 0.4871], ["Si", 0.3333, 0.8333, 0.4871], ["Si", 0.1667, 1.0, 0.4871], ["Si", 0.3333, 0.3333, 0.4871], ["Si", 0.5, 0.6667, 0.4871], ["Si", 0.5, 0.1667, 0.4871], ["Si", 0.6667, 0.5, 0.4871], ["Si", 0.8333, 0.8333, 0.4871], ["Si", 0.6667, 1.0, 0.4871], ["Si", 0.8333, 0.3333, 0.4871], ["Si", 0.0, 0.6667, 0.4871], ["Si", 0.0, 0.1667, 0.4871], ["C", 0.1667, 0.6667, 0.4734], ["C", 0.3333, 0.0, 0.4734], ["C", 0.1667, 0.1667, 0.4734], ["C", 0.3333, 0.5, 0.4734], ["C", 0.5, 0.8333, 0.4734], ["C", 0.5, 0.3333, 0.4734], ["C", 0.6667, 0.6667, 0.4734], ["C", 0.8333, 0.0, 0.4734], ["C", 0.6667, 0.1667, 0.4734], ["C", 0.8333, 0.5, 0.4734], ["C", 0.0, 0.8333, 0.4734], ["C", 0.0, 0.3333, 0.4734], ["Si", 0.1667, 0.6667, 0.4322], ["Si", 0.3333, 0.0, 0.4322], ["Si", 0.1667, 0.1667, 0.4322], ["Si", 0.3333, 0.5, 0.4322], ["Si", 0.5, 0.8333, 0.4322], ["Si", 0.5, 0.3333, 0.4322], ["Si", 0.6667, 0.6667, 0.4322], ["Si", 0.8333, 0.0, 0.4322], ["Si", 0.6667, 0.1667, 0.4322], ["Si", 0.8333, 0.5, 0.4322], ["Si", 0.0, 0.8333, 0.4322], ["Si", 0.0, 0.3333, 0.4322], ["C", 1.0, 0.5, 0.4187], ["C", 0.1667, 0.8333, 0.4187], ["C", 0.0, 0.0, 0.4187], ["C", 0.1667, 0.3333, 0.4187], ["C", 0.3333, 0.6667, 0.4187], ["C", 0.3333, 0.1667, 0.4187], ["C", 0.5, 0.5, 0.4187], ["C", 0.6667, 0.8333, 0.4187], ["C", 0.5, 1.0, 0.4187], ["C", 0.6667, 0.3333, 0.4187], ["C", 0.8333, 0.6667, 0.4187], ["C", 0.8333, 0.1667, 0.4187], ["Si", 1.0, 0.5, 0.3774], ["Si", 0.1667, 0.8333, 0.3774], ["Si", 0.0, 0.0, 0.3774], ["Si", 0.1667, 0.3333, 0.3774], ["Si", 0.3333, 0.6667, 0.3774], ["Si", 0.3333, 0.1667, 0.3774], ["Si", 0.5, 0.5, 0.3774], ["Si", 0.6667, 0.8333, 0.3774], ["Si", 0.5, 1.0, 0.3774], ["Si", 0.6667, 0.3333, 0.3774], ["Si", 0.8333, 0.6667, 0.3774], ["Si", 0.8333, 0.1667, 0.3774], ["C", 0.1667, 0.6667, 0.3637], ["C", 0.3333, 0.0, 0.3637], ["C", 0.1667, 0.1667, 0.3637], ["C", 0.3333, 0.5, 0.3637], ["C", 0.5, 0.8333, 0.3637], ["C", 0.5, 0.3333, 0.3637], ["C", 0.6667, 0.6667, 0.3637], ["C", 0.8333, 0.0, 0.3637], ["C", 0.6667, 0.1667, 0.3637], ["C", 0.8333, 0.5, 0.3637], ["C", 0.0, 0.8333, 0.3637], ["C", 0.0, 0.3333, 0.3637], ["H", 0.1667, 0.6667, 0.3404], ["H", 0.3333, 0.0, 0.3404], ["H", 0.1667, 0.1667, 0.3404], ["H", 0.3333, 0.5, 0.3404], ["H", 0.5, 0.8333, 0.3404], ["H", 0.5, 0.3333, 0.3404], ["H", 0.6667, 0.6667, 0.3404], ["H", 0.8333, 0.0, 0.3404], ["H", 0.6667, 0.1667, 0.3404], ["H", 0.8333, 0.5, 0.3404], ["H", 0.0, 0.8333, 0.3404], ["H", 0.0, 0.3333, 0.3404], ["Si", 0.9966, 0.4995, 0.9999], ["Si", 0.1655, 0.8332, 0.0014], ["Si", 0.9994, 0.9967, 0.001], ["Si", 0.1648, 0.3312, 0.9997], ["Si", 0.3346, 0.668, 0.9995], ["Si", 0.3334, 0.1633, 0.9988], ["Si", 0.5016, 0.5007, 0.9989], ["Si", 0.6619, 0.8293, 0.0003], ["Si", 0.5008, 0.9986, 0.9997], ["Si", 0.6684, 0.3334, 0.9989], ["Si", 0.834, 0.6675, 0.0005], ["Si", 0.8345, 0.1656, 0.0009], ["C", 0.1669, 0.6664, 0.0131], ["C", 0.334, 0.9998, 0.0136], ["C", 0.1673, 0.1657, 0.013], ["C", 0.333, 0.4987, 0.0125], ["C", 0.4987, 0.8325, 0.0141], ["C", 0.4993, 0.332, 0.0122], ["C", 0.6652, 0.6653, 0.0138], ["C", 0.8318, 0.9965, 0.0133], ["C", 0.6681, 0.167, 0.0132], ["C", 0.8316, 0.4991, 0.0139], ["C", 1.0, 0.8331, 0.0147], ["C", 0.0006, 0.3331, 0.0137], ["Si", 0.1669, 0.6667, 0.0546], ["Si", 0.3336, 0.0003, 0.0547], ["Si", 0.1672, 0.1666, 0.0546], ["Si", 0.3333, 0.4997, 0.0543], ["Si", 0.4994, 0.833, 0.0548], ["Si", 0.4998, 0.3331, 0.0541], ["Si", 0.6659, 0.666, 0.0547], ["Si", 0.8327, 0.9988, 0.0548], ["Si", 0.6671, 0.1671, 0.0545], ["Si", 0.8326, 0.4994, 0.0547], ["Si", 0.9998, 0.8333, 0.0553], ["Si", 0.0002, 0.3335, 0.0548], ["C", 0.1667, 0.5, 0.0684], ["C", 0.3333, 0.8333, 0.0684], ["C", 0.1667, 1.0, 0.0684], ["C", 0.3333, 0.3333, 0.0684], ["C", 0.5, 0.6667, 0.0684], ["C", 0.5, 0.1667, 0.0684], ["C", 0.6667, 0.5, 0.0684], ["C", 0.8333, 0.8333, 0.0684], ["C", 0.6667, 1.0, 0.0684], ["C", 0.8333, 0.3333, 0.0684], ["C", 0.0, 0.6667, 0.0684], ["C", 0.0, 0.1667, 0.0684], ["Si", 0.1667, 0.5, 0.1097], ["Si", 0.3333, 0.8333, 0.1097], ["Si", 0.1667, 1.0, 0.1097], ["Si", 0.3333, 0.3333, 0.1097], ["Si", 0.5, 0.6667, 0.1097], ["Si", 0.5, 0.1667, 0.1097], ["Si", 0.6667, 0.5, 0.1097], ["Si", 0.8333, 0.8333, 0.1097], ["Si", 0.6667, 1.0, 0.1097], ["Si", 0.8333, 0.3333, 0.1097], ["Si", 0.0, 0.6667, 0.1097], ["Si", 0.0, 0.1667, 0.1097], ["C", 0.1667, 0.6667, 0.1234], ["C", 0.3333, 0.0, 0.1234], ["C", 0.1667, 0.1667, 0.1234], ["C", 0.3333, 0.5, 0.1234], ["C", 0.5, 0.8333, 0.1234], ["C", 0.5, 0.3333, 0.1234], ["C", 0.6667, 0.6667, 0.1234], ["C", 0.8333, 0.0, 0.1234], ["C", 0.6667, 0.1667, 0.1234], ["C", 0.8333, 0.5, 0.1234], ["C", 0.0, 0.8333, 0.1234], ["C", 0.0, 0.3333, 0.1234], ["Si", 0.1667, 0.6667, 0.1645], ["Si", 0.3333, 0.0, 0.1645], ["Si", 0.1667, 0.1667, 0.1645], ["Si", 0.3333, 0.5, 0.1645], ["Si", 0.5, 0.8333, 0.1645], ["Si", 0.5, 0.3333, 0.1645], ["Si", 0.6667, 0.6667, 0.1645], ["Si", 0.8333, 0.0, 0.1645], ["Si", 0.6667, 0.1667, 0.1645], ["Si", 0.8333, 0.5, 0.1645], ["Si", 0.0, 0.8333, 0.1645], ["Si", 0.0, 0.3333, 0.1645], ["C", 1.0, 0.5, 0.1781], ["C", 0.1667, 0.8333, 0.1781], ["C", 0.0, 0.0, 0.1781], ["C", 0.1667, 0.3333, 0.1781], ["C", 0.3333, 0.6667, 0.1781], ["C", 0.3333, 0.1667, 0.1781], ["C", 0.5, 0.5, 0.1781], ["C", 0.6667, 0.8333, 0.1781], ["C", 0.5, 1.0, 0.1781], ["C", 0.6667, 0.3333, 0.1781], ["C", 0.8333, 0.6667, 0.1781], ["C", 0.8333, 0.1667, 0.1781], ["Si", 1.0, 0.5, 0.2193], ["Si", 0.1667, 0.8333, 0.2193], ["Si", 0.0, 0.0, 0.2193], ["Si", 0.1667, 0.3333, 0.2193], ["Si", 0.3333, 0.6667, 0.2193], ["Si", 0.3333, 0.1667, 0.2193], ["Si", 0.5, 0.5, 0.2193], ["Si", 0.6667, 0.8333, 0.2193], ["Si", 0.5, 1.0, 0.2193], ["Si", 0.6667, 0.3333, 0.2193], ["Si", 0.8333, 0.6667, 0.2193], ["Si", 0.8333, 0.1667, 0.2193], ["C", 0.1667, 0.6667, 0.233], ["C", 0.3333, 0.0, 0.233], ["C", 0.1667, 0.1667, 0.233], ["C", 0.3333, 0.5, 0.233], ["C", 0.5, 0.8333, 0.233], ["C", 0.5, 0.3333, 0.233], ["C", 0.6667, 0.6667, 0.233], ["C", 0.8333, 0.0, 0.233], ["C", 0.6667, 0.1667, 0.233], ["C", 0.8333, 0.5, 0.233], ["C", 0.0, 0.8333, 0.233], ["C", 0.0, 0.3333, 0.233], ["H", 0.1667, 0.6667, 0.2563], ["H", 0.3333, 0.0, 0.2563], ["H", 0.1667, 0.1667, 0.2563], ["H", 0.3333, 0.5, 0.2563], ["H", 0.5, 0.8333, 0.2563], ["H", 0.5, 0.3333, 0.2563], ["H", 0.6667, 0.6667, 0.2563], ["H", 0.8333, 0.0, 0.2563], ["H", 0.6667, 0.1667, 0.2563], ["H", 0.8333, 0.5, 0.2563], ["H", 0.0, 0.8333, 0.2563], ["H", 0.0, 0.3333, 0.2563], ["O", 0.6537, 0.0227, 0.7992], ["O", 0.3404, 0.6656, 0.9635], ["O", 0.6844, 0.7168, 0.6984], ["Ta", 0.5475, 0.5535, 0.7176], ["O", 0.4947, 0.6736, 0.7395], ["O", 0.853, 0.6795, 0.6324], ["O", 0.7653, 0.3375, 0.7789], ["O", 0.3295, 0.1551, 0.9618], ["O", 0.1698, 0.6701, 0.6774], ["O", 0.3522, 0.5346, 0.9174], ["O", 0.9001, 0.1055, 0.8631], ["Ta", 0.0062, 0.6884, 0.6575], ["O", 0.9897, 0.8077, 0.6828], ["O", 0.1611, 0.2126, 0.685], ["Ta", 0.9524, 0.7304, 0.8724], ["O", 0.3054, 0.1743, 0.7949], ["Er", 0.2909, 0.5688, 0.7632], ["Ta", 0.368, 0.1208, 0.8329], ["O", 0.3322, 0.181, 0.6334], ["O", 0.5093, 0.9668, 0.7406], ["O", 0.1632, 0.9314, 0.7503], ["O", 0.6253, 0.9104, 0.8503], ["Ta", 0.719, 0.0169, 0.884], ["O", 0.5082, 0.8627, 0.9059], ["Ta", 0.3168, 0.3243, 0.6541], ["Ta", 0.8148, 0.3201, 0.6582], ["O", 0.3806, 0.9776, 0.8084], ["O", 0.4176, 0.0342, 0.8633], ["O", 0.8933, 0.8537, 0.8554], ["Ta", 0.9767, 0.1529, 0.9369], ["O", 0.9949, 0.4992, 0.965], ["O", 0.5357, 0.2928, 0.8365], ["Ta", 0.2912, 0.202, 0.756], ["O", 0.6896, 0.1716, 0.8917], ["O", 0.1415, 0.1337, 0.9193], ["Ta", 0.971, 0.8465, 0.7674], ["O", 0.4217, 0.4312, 0.6885], ["O", 0.8411, 0.3191, 0.8266], ["Ta", 0.9126, 0.5024, 0.8014], ["O", 0.9084, 0.6566, 0.779], ["Er", 0.7131, 0.5315, 0.9339], ["O", 0.8916, 0.5814, 0.8383], ["Ta", 0.3163, 0.8389, 0.8863], ["O", 0.3072, 0.9829, 0.9149], ["O", 0.8299, 0.5471, 0.8923], ["O", 0.6438, 0.6771, 0.9142], ["Ta", 0.9987, 0.0454, 0.8369], ["O", 0.3406, 0.6808, 0.6325], ["O", 0.0977, 0.1421, 0.7437], ["O", 0.4719, 0.4749, 0.6321], ["O", 0.0019, 0.8266, 0.9106], ["O", 0.8334, 0.1853, 0.6333], ["Er", 0.534, 0.1517, 0.9328], ["O", 0.838, 0.6755, 0.9658], ["O", 0.8522, 0.1624, 0.9652], ["Ta", 0.8202, 0.1857, 0.7906], ["O", 0.6731, 0.8337, 0.6325], ["O", 0.4159, 0.1519, 0.7363], ["O", 0.8221, 0.8561, 0.7514], ["O", 0.8943, 0.5115, 0.6805], ["Ta", 0.141, 0.9604, 0.9366], ["Er", 0.8358, 0.872, 0.6629], ["Ta", 0.026, 0.2058, 0.7105], ["O", 0.5043, 0.0022, 0.9648], ["O", 0.9832, 0.4978, 0.6317], ["O", 0.8323, 0.1652, 0.7496], ["O", 0.5293, 0.3334, 0.9112], ["O", 0.8619, 0.0344, 0.6981], ["O", 0.9704, 0.1578, 0.807], ["O", 0.6413, 0.4643, 0.7326], ["Er", 0.1464, 0.5141, 0.9351], ["O", 0.1795, 0.6809, 0.9053], ["Er", 0.3488, 0.3376, 0.9307], ["O", 0.9161, 0.4829, 0.7342], ["Er", 0.6615, 0.8957, 0.7252], ["O", 0.9992, 0.001, 0.6324], ["O", 0.6933, 0.2241, 0.6887], ["Ta", 0.326, 0.9208, 0.7298], ["O", 0.1383, 0.4162, 0.7291], ["O", 0.4235, 0.724, 0.7964], ["O", 0.5051, 0.5048, 0.9623], ["O", 0.0027, 0.9326, 0.8033], ["Er", 0.726, 0.3598, 0.8633], ["Ta", 0.0618, 0.5257, 0.7096], ["O", 0.2243, 0.7051, 0.7343], ["O", 0.4827, 0.9818, 0.6332], ["Ta", 0.3754, 0.8294, 0.6604], ["O", 0.0107, 0.0031, 0.9643], ["O", 0.1577, 0.3223, 0.9629], ["O", 0.0838, 0.5172, 0.7916], ["O", 0.6814, 0.3353, 0.6326], ["O", 0.3466, 0.7572, 0.852], ["O", 0.1917, 0.1215, 0.848], ["O", 0.6403, 0.8163, 0.9648], ["O", 0.9851, 0.338, 0.6864], ["O", 0.0105, 0.3046, 0.9138], ["O", 0.3251, 0.9413, 0.6905], ["Ta", 0.5141, 0.7099, 0.9331], ["Ta", 0.4726, 0.8712, 0.8213], ["O", 0.1445, 0.8216, 0.8628], ["O", 0.8161, 0.9954, 0.9162], ["O", 0.1572, 0.8458, 0.9656], ["O", 0.1707, 0.8216, 0.6323], ["O", 0.6641, 0.3334, 0.9629], ["Er", 0.6864, 0.2919, 0.733], ["O", 0.1793, 0.3421, 0.632], ["O", 0.3663, 0.3991, 0.7531], ["O", 0.5076, 0.8346, 0.6853]]}, "definitions": "The barrier for holes is the channel's valence edge less the insulator's, and that for electrons is the insulator's conduction edge less the channel's. By our own rule, the glass's valence edge passes over one filled level for every 20 anions, which in oxides usually puts it 0.2 to 0.7 eV under the highest, and with nitrogen can put it further. Its conduction edge passes over up to as many empty levels that are spread over fewer than ten atoms.", "run_times": ["r²SCAN and HSE06 on the channel's crystal in our DFT code (8 atoms): 8 s on 16 vCPUs (Intel Xeon).", "melt, quench and vibrations of the glass with PET-MAD, 6 runs (96 atoms): 1,854 to 4,961 s each on 4 vCPUs (AMD EPYC).", "r²SCAN relaxation of the glass in our DFT code, 6 runs (96 atoms): 198 to 1,386 s each on 16 vCPUs (Intel Xeon).", "levels of the glass in our DFT code, once with HSE06 and twice with dielectric-dependent PBE0, 6 runs (96 atoms): 283 to 347 s each on 16 vCPUs (AMD EPYC, Intel Xeon).", "melt and quench of the insulator on the channel with PET-MAD, 10 runs (276 atoms): 1,160 to 1,744 s each on 16 vCPUs (AMD EPYC, Intel Xeon).", "r²SCAN relaxation of the stack in our DFT code, 10 runs (372 atoms): 290 to 573 s each on 16 vCPUs (Intel Xeon)."]}